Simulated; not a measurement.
{"formula": "NaZnF3", "space_group": "Pnma", "property": "Bader charges", "method": {"name": "r²SCAN, with Bader's analysis of the density", "program": "our DFT code", "known_error": "In our tests on over 100 crystals, our DFT code's and VASP's mean charges of an element differed by 0.01 e in the median, and by about 0.3 e at most, in perchlorates, where our DFT code's match a calculation with all the electrons."}, "notes": ["A Bader charge is not an oxidation state: in a salt it's usually smaller, and in an alloy it also counts how the atoms share the space.", "Our own script averages the atoms' charges, and gives any maximum of the density on a bond between two like atoms of a non-metal or metalloid to those atoms.", "The remaining notes are on the crystal's structure and ground state.", "The gap of a halide in r²SCAN is typically 25 to 35% too narrow, by our tests."], "values": {"mean_charges_e": {"Na": 0.91, "Zn": 1.51, "F": -0.81}, "mean_basin_volumes_Å3": {"Na": 8.1, "Zn": 8.4, "F": 13.8}}, "structure": {"cell": {"a": 5.584, "b": 7.719, "c": 5.364}, "sites": [["Na", "4c", 0.0613, 0.25, 0.4821], ["Zn", "4a", 0, 0, 0], ["F", "4c", 0.4606, 0.25, 0.6087], ["F", "8d", 0.1997, 0.5568, 0.6954]], "relaxed_in": "r²SCAN", "starting_structure": "a measured one from the Crystallography Open Database"}, "ground_state": {"method": "r²SCAN", "program": "our DFT code", "energy_above_hull_meV_per_atom": 0, "magnetic_order": "none"}, "run_times": {"this_property": ["Our DFT code, r²SCAN single point with Bader charges (20 atoms, 180 k-points): 21 s on 4 vCPUs (AMD EPYC)."]}}